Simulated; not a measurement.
{"formula": "MoFeCo6", "space_group": "P4/mmm", "property": "optical response and colour of a metal", "method": {"name": "r²SCAN", "program": "dft", "known_error": "In our tests on 21 metals, its reflectance near 633 nm missed the measured one by 4 percentage points in the median, but by 19 to 28 in copper, TiN and AuAl₂, and in an earlier test by 38 in VN."}, "notes": ["The spectrum is that of independent particles, without local fields or spin–orbit coupling. The free electrons' damping isn't calculated, but taken as 0.1 eV. The transitions between bands are smeared by 0.1 eV, and their lifetimes, which would smooth peaks and dips, are left out.", "A reflectance is a flat surface's at normal incidence, and the colour is that of its mirror reflection in daylight. They and ε are means over polarisations. The film is free-standing and has that mean ε, and the sunlight is AM1.5G. The sphere is far smaller than the wavelength, and a value for a range is a mean over photon energy. The dip is the lowest clear local minimum from 390 to 750 nm, and its place is only rough.", "These are the figures of the magnetic order that is given, and can change much with that order. The plasma energy and colour can be far off if the moments are false.", "The lowest plasmon is taken as the first energy at which ε₁ rises through zero with an ε₂ under 2, or under 5 if that zero is sharp.", "The remaining notes are on the crystal's structure and ground state.", "r²SCAN puts the magnetic metals Cr, Fe and Co too low in energy beside many of their compounds, so one that has been made can seem unstable, most of all where that element is among its competing phases.", "r²SCAN can give a metal moments that are too large, or that the real one lacks, and can choose the wrong order."], "structure": {"cell": {"a": 5.052, "c": 3.512}, "sites": [["Mo", "1a", 0, 0, 0], ["Fe", "1c", 0.5, 0.5, 0], ["Co", "2f", 0, 0.5, 0], ["Co", "4k", 0.2537, 0.2537, 0.5]], "relaxed_in": "r²SCAN", "starting_structure": "a calculated one from the Alexandria database"}, "values": {"unscreened_plasma_energy_of_free_electrons_eV": 4.04, "polarisation_of_plasmon_and_onset": "none, as they are those of the mean ε", "lowest_plasmon_eV": null, "interband_onset_eV": null, "reflectance_percent": {"450 nm": 64, "550 nm": 67, "633 nm": 68, "650 nm": 69}, "permittivity_at_633_nm": {"ε1": -9.6, "ε2": 40}, "dip_in_reflectance": {"wavelength_nm": 420, "reflectance_percent": 63}, "interband_ε2": {"0.5 eV": 61, "0.75 eV": 59, "1 eV": 55, "1.25 eV": 63, "1.5 eV": 58, "2 eV": 39, "3 eV": 24, "5 eV": 6.0}, "plasmonic_quality_−ε1/ε2_at_633_nm": 0.24, "colour_CIELAB": {"L*": 85, "a*": 0, "b*": 3, "C*": 3}, "sunlight_absorbed_by_an_opaque_piece_percent": 32, "daylight_through_a_10_nm_film_percent": 11, "width_of_hyperbolic_range_eV": 0.0, "absorption_of_a_small_sphere_in_water_um2_per_um3": {"400 to 700 nm": 8.8, "700 to 1350 nm": 2.4}, "mean_interband_ε2_from_800_to_2500_nm": 59}, "ground_state": {"method": "r²SCAN", "program": "dft", "energy_above_hull_meV_per_atom": 189, "magnetic_order": "ferromagnetic"}, "notes_on_the_results": {"notes": ["The mean ε₁ first rises through zero at 0.61 eV, but with an ε₂ of 65 that is too damped to count as a plasmon. The mean ε has no plasmon up to 24 eV.", "The mean ε₂ of the transitions between bands is already over 1 at 0.3 eV, the lowest energy that is looked at, so no onset is given.", "The absorption of a small sphere of it in water has no strong, clear peak between 0.5 and 5 eV, but rises to 68 μm² per μm³ by 5 eV. The sphere's plasmon needs ε₁ near −3.5 and a small ε₂.", "From 1.43 eV to 1.55 eV, ε₁ is negative for one polarisation and positive for another. But to count as hyperbolic it has to be larger in size than ε₂ in both, and no such range is 0.05 eV wide. Within that stretch it comes nearest at 1.48 eV, where ε is −3.7 + 59i across c and 3.9 + 61i along c."]}, "run_times": {"this_property": ["r²SCAN single point with independent-particle optics (8 atoms, 980 k-points, 490-point k-mesh for the optics, 142 bands, k·p interpolation between the k-points, spin-polarised): 5.2 min on 4 vCPUs (Intel Xeon)."]}}